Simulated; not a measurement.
{"formula": "Sn2TeSe6", "space_group": "C2/m", "property": "point defect", "of": {"defect": "interstitial Se"}, "method": {"name": "HSE06 supercell at one k-point, with the atoms held where r²SCAN+rVV10 left them after a search in PBEsol, and corrected for its size", "program": "VASP 6.6.1, with our DFT code for the band gap and the permittivities, our DFT code for the step to the valence-band top, and pydefect 0.10.1 for the correction", "known_error": "This sort of defect wasn't checked systematically, but donors' levels deeper than 0.1 eV were 0.3 eV from measured ones on average, and anion vacancies' 0.5 eV. Any check of this hybrid's levels against measurement, here or in the notes, used r²SCAN's step from the supercell's highest filled level to the valence-band top. None was repeated with the hybrid's own step, which is used here. That step is calculated in our DFT code, and is taken to be the same in VASP."}, "notes": ["Charges from +4 to −2 were calculated, in a supercell of 54 atoms whose images lie 11.6 Å apart. There, at one mean-value k-point, away from Γ, VASP relaxed 23 defect structures with PBEsol, and then, with r²SCAN+rVV10, the best at each charge that the defect held. A relaxation stops, often at its first step in the second functional, once it is predicted to gain under 4 meV more in the first or 8 meV in the second, and that gain is counted. One that runs out of steps may have up to 50 meV left. The size correction (after Kumagai and Oba) uses a static permittivity of 9 to 66 by axis.", "Only its likeliest places were calculated, so a lower one may have been missed. Only the nearest neighbours are listed, so longer bonds may be left out."], "caution": "Some of these results are doubtful; see the notes after them.", "values": {"host_band_gap_eV": 0.59, "stable_charges": [4, 2, 0], "further_charges_may_be_stable": true, "transition_levels": [{"charges": "+4/+2", "above_valence_band_eV": null, "below_conduction_band_eV": null}, {"charges": "+2/0", "above_valence_band_eV": 0.32, "below_conduction_band_eV": 0.27}]}, "structure": {"cell": {"a": 16.674, "b": 3.864, "c": 7.734, "beta": 103.06}, "sites": [["Sn", "4i", 0.3327, 0, 0.6649], ["Te", "2a", 0, 0, 0], ["Se", "4i", 0.1725, 0, 0.0898], ["Se", "4i", 0.166, 0, 0.5824], ["Se", "4i", 0.5002, 0, 0.7376]], "relaxed_in": "r²SCAN+rVV10", "starting_structure": "a calculated one from the Alexandria database"}, "ground_state": {"method": "r²SCAN+rVV10", "program": "our DFT code", "energy_above_hull_meV_per_atom": 8, "magnetic_order": "none"}, "notes_on_the_results": {"notes": ["VASP then ran HSE06 on six of the defect's structures and on the perfect cell, with the atoms held. Those are the states that were stable in r²SCAN or might become so, and the hybrid hasn't tested any other charge. The valence-band top is the perfect cell's highest level, moved by HSE06's own step from its k-point to the true top, and the gap of 0.6 eV is HSE06's by our DFT code. These values leave out spin–orbit coupling, which hardly changes the ground state's gap. The step from the perfect cell's highest filled level to the valence-band top is 0.41 eV, by two HSE06 runs in our DFT code on r²SCAN+rVV10's structures: the perfect supercell at its one k-point, and the crystal's own cell on a k-mesh. Having only one k-point shifts that level, usually downwards through the exact exchange, and counting the step from it cancels that error.", "As the Fermi level rises through the gap, the defect's charge goes from +4 to +2, then 0. A charge between +4 and +2 may be stable too. (+2/0) lies 0.32 eV above the valence-band top and 0.27 eV below the conduction-band bottom. It takes more than one electron at once (negative U), and there the charge +1 lies 0.24 eV higher by a hydrogen-like estimate. No negative state was found to be stable in the gap (though the crossing (0/−1) lies only 0.40 eV inside the conduction band).", "At a charge of 0, it has 1 Se at 2.36 Å and 1 Sn at 2.62 Å, and one Se atom has moved 1.3 Å away from it. At a charge of +2, it has 5 Se at 2.46 to 2.98 Å. At a charge of +4, it has 6 Se at 2.57 to 2.80 Å.", "That near the valence-band top, and at so high a charge, (+4/+2) may not lie in the gap at all, given the error of the correction for the cell's size. The search stops at a charge of +4, though the defect has more electrons to lose. So a level may be missing where the Fermi level is low.", "At one or more charges, the potentials at the distant atoms, on which the correction for the supercell's size is aligned, disagree among themselves. So that correction is unusually uncertain there, and the values that it's likeliest to spoil aren't given.", "The remaining notes are on the crystal's structure and ground state.", "In r²SCAN+rVV10, a gap as narrow as this crystal's is often half the real one, or less."]}, "run_times": {"this_property": ["Our DFT code, r²SCAN single point, 2 runs (9 atoms): 8 s (36 k-points) and 15 s (160 k-points) on 4 vCPUs (AMD EPYC).", "Our DFT code, r²SCAN single point with band energies (9 atoms, 96 k-points, bands at 170 k-points): 19 s on 16 vCPUs (AMD EPYC).", "Our DFT code, r²SCAN single point with band energies (9 atoms, 96 k-points, bands at 53 k-points): 19 s on 4 vCPUs (AMD EPYC).", "Our DFT code, HSE06 single point with band energies (9 atoms, 80 k-points, bands at 6 k-points): 4.0 min on 16 vCPUs (Intel Xeon).", "Our DFT code, r²SCAN single point with band energies (9 atoms, 96 k-points, bands at 4 k-points): 20 s on 4 vCPUs (Intel Xeon).", "Our DFT code, r²SCAN DFPT Γ-point phonons, permittivity and Born charges with their ground state (9 atoms, 96 k-points, 288-point k-mesh for the density and further k-points of its own for the field's response): 4.3 min on 16 vCPUs (Intel Xeon).", "pydefect, finite-size charge corrections, 27 runs: 2 to 3 s each on 4 vCPUs, summing to 55 s.", "Our DFT code, HSE06 single point of the perfect supercell for the step to the valence-band top (54 atoms, 1 k-point): 12 s on 16 vCPUs (Intel Xeon).", "Our DFT code, HSE06 single point with band edges for the step to the valence-band top (9 atoms, 84 k-points): 11 s on 16 vCPUs (Intel Xeon).", "Its runs, timed or not, include those on the perfect crystal, and the semilocal search for the defect's structures."]}}